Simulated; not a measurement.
{"formula": "Ru", "space_group": "P6_3/mmc", "property": "sound speeds, the Debye temperature, and rough estimates of the thermal conductivity", "method": {"name": "Christoffel's equation for sound, starting from the crystal as relaxed in rVV10", "program": "VASP 6.6.1", "run_in": "rVV10", "by_quantity": ["Debye temperature, longitudinal speed of sound, transverse speed of sound: rVV10, from the elastic constants"], "in_general": "The elastic constants, from strained cells in the ground state's own method, give the speeds and the Debye temperature. Cahill's model gives the conductivity of a glass, and Slack's formula a rough one for the crystal, with no scattering calculated and the anharmonicity guessed from Poisson's ratio. In our test on 51 measured crystals, with r²SCAN's elastic constants, Slack's was typically off by a factor of 2.6, either way. The ground state's own program gives the stresses. Our own scripts fit the elastic constants to them, and apply the published formulas."}, "structure": {"cell": {"a": 2.746, "c": 4.333}, "sites": [["Ru", "2c", "1/3", "2/3", 0.25]], "relaxed_in": "rVV10", "starting_structure": "a measured one from the Crystallography Open Database"}, "values": {"longitudinal_sound_speed_of_a_polycrystal_in_km/s": 6.77, "shear_sound_speed_of_a_polycrystal_in_km/s": 3.96, "Debye_mean_of_the_sound_speeds_in_km/s": 4.39, "highest_sound_speed_in_any_direction_in_km/s": 7.16, "lowest_sound_speed_in_any_direction_in_km/s": 3.85, "acoustic_impedance_of_a_polycrystal_in_MRayl": 80.3, "Debye_temperature_from_the_elastic_constants_in_K": 540, "least_lattice_thermal_conductivity_at_300_K_by_Cahill's_model_in_W/(m_K)": 1.16, "lattice_thermal_conductivity_at_300_K_by_Slack's_formula_in_W/(m_K)": null}, "notes_on_the_results": {"notes": ["Sound, from the elastic constants by VASP's rVV10: in a polycrystal 6.77 km/s lengthwise and 3.96 in shear, from a bulk modulus of 296 GPa, a shear modulus of 186 GPa and a density of 11.86 g/cm³. Its acoustic impedance is 80.3 MRayl.", "The three waves' speeds in km/s are 6.74, 3.93 and 3.85 along a; 7.16, 3.85 and 3.85 along c. Over all directions they range from 3.85 to 7.16.", "Debye temperature: 540 K, from a mean speed of 4.39 km/s, which is over the single crystal's directions and weights the slowest waves most.", "Cahill's model gives 1.16 W/(m K) at 300 K for the conductivity that its lattice would have as a glass, which is roughly the least that it could have.", "In rVV10 it is a metal, whose electrons carry and scatter heat, so Slack's estimate is left out."]}, "run_times": {"this_calculation": ["The learned potential PET-OMat, finite-difference Hessian to precondition DFT's relaxation, 4 runs (2 atoms): 1 to 11 s each on 4 vCPUs (AMD EPYC), summing to 24 s.", "VASP, rVV10 relaxation in a fixed cell for the elastic constants, 4 runs (2 atoms, 17,100 k-points): from 55 s (1 step) to 15 min (3 steps) on 16 vCPUs, summing to 31 min.", "Together these used 8.2 vCPU-hours."]}}